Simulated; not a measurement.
{"formula": "TlScSe2", "space_group": "R-3m", "property": "Seebeck coefficient against doping and temperature", "of": {"carriers": "holes"}, "method": {"name": "Boltzmann equation at a constant relaxation time, on HSE06's bands with spin–orbit coupling, as our own script fitted them to its levels and r²SCAN's", "program": "The DFT code and BoltzTraP2 26.3.1", "known_error": "In our tests on 16 doped crystals with gaps under 1 eV in r²SCAN, it missed 66 measured coefficients by 20 μV/K in the median, and nine in ten by under 70."}, "notes": ["BoltzTraP2 interpolated the bands from 239 k-points that symmetry leaves distinct, and misses further points near the edges by about 1 meV.", "Each mass is that of one parabolic band with as many holes and the same conductivity or Seebeck coefficient. Those are of the holes alone, and count the undoped crystal's own among them.", "The values without an axis are for grains of all orientations side by side.", "While one sign of carrier conducts, the coefficient depends on how the relaxation time changes with energy, and not on its length. The second set of values has scattering in proportion to the density of states, which in doped crystals missed measurements by more, nearly always falling short, and sometimes had the wrong sign.", "The highest power factor is sought among the dopings of 10¹⁷ to 10²¹ per cm³ that give the coefficient the carriers' own sign, and leave the Fermi level within 0.5 eV of the gap.", "Doping only moves the Fermi level in the static crystal's bands, which is crude at 10²¹ per cm³. Phonon drag and polarons are left out, and whether the crystal can be so doped or so heated isn't calculated.", "The remaining notes are on the crystal's structure and ground state.", "Without spin–orbit coupling, a narrow gap in r²SCAN+rVV10 of a compound of Sb, Te, Hg or Tl can be too wide as well as too narrow.", "With spin–orbit coupling a gap in r²SCAN+rVV10 is usually too narrow, so it needn't be nearer the real one than the gap without."], "caution": "Some of these results are doubtful; see the notes after them.", "structure": {"cell": {"a": 3.931, "c": 22.995}, "sites": [["Tl", "3a", 0, 0, 0], ["Sc", "3b", 0, 0, 0.5], ["Se", "6c", 0, 0, 0.232]], "relaxed_in": "r²SCAN+rVV10", "starting_structure": "a calculated one from the Materials Project"}, "values": {"net_doping_per_cm3": [1e+18, 1e+19, 1e+20, 1e+21], "seebeck_coefficient_microvolt_per_K": {"300 K": [331, 150, 42, null], "600 K": [422, 231, 81, null], "900 K": [438, 283, 117, null]}, "seebeck_coefficient_with_scattering_by_density_of_states_microvolt_per_K": {"300 K": [281, 109, 20, null], "600 K": [369, 181, 43, null], "900 K": [412, 228, 68, null]}, "seebeck_coefficient_by_axis_microvolt_per_K": {"a": {"300 K": [333, 152, 45, null], "600 K": [427, 235, 87, null], "900 K": [417, 290, 124, null]}, "c": {"300 K": [330, 149, 40, null], "600 K": [420, 228, 78, null], "900 K": [451, 279, 112, null]}}, "conductivity_over_relaxation_time_1e18_per_ohm_m_s": {"300 K": [0.12, 1.1, 9.6, null], "600 K": [0.11, 1.1, 9.4, null], "900 K": [0.11, 1.0, 9.1, null]}, "conductivity_over_relaxation_time_by_axis_1e18_per_ohm_m_s": {"a": {"300 K": [0.062, 0.61, 5.5, null], "600 K": [0.059, 0.59, 5.4, null], "900 K": [0.065, 0.57, 5.3, null]}, "c": {"300 K": [0.23, 2.2, 18, null], "600 K": [0.21, 2.1, 17, null], "900 K": [0.21, 1.9, 17, null]}}, "undoped_seebeck_coefficient_microvolt_per_K": {"600 K": 388, "900 K": 250}, "undoped_seebeck_coefficient_with_scattering_by_density_of_states_microvolt_per_K": {"600 K": 739, "900 K": 499}, "undoped_seebeck_coefficient_by_axis_microvolt_per_K": {"a": {"600 K": 171, "900 K": 72}, "c": {"600 K": 547, "900 K": 392}}, "undoped_conductivity_over_relaxation_time_1e18_per_ohm_m_s": {"600 K": 0.0013, "900 K": 0.041}, "undoped_conductivity_over_relaxation_time_by_axis_1e18_per_ohm_m_s": {"a": {"600 K": 0.00084, "900 K": 0.027}, "c": {"600 K": 0.0023, "900 K": 0.068}}, "undoped_carriers_of_each_sign_per_cm3": {"600 K": 9300000000000000.0, "900 K": 3e+17}, "fermi_level_below_the_valence_band_top_eV": {"300 K": [-0.03, 0.05, 0.25, null], "600 K": [-0.13, 0.01, 0.24, null], "900 K": [-0.23, -0.05, 0.22, null]}, "conductivity_mass_in_electron_masses": {"300 K": [0.24, 0.25, 0.29, null], "600 K": [0.26, 0.26, 0.3, null], "900 K": [0.27, 0.28, 0.31, null]}, "seebeck_mass_in_electron_masses": {"300 K": [0.28, 0.28, 0.3, null], "600 K": [0.29, 0.29, 0.31, null], "900 K": [0.3, 0.3, 0.31, null]}, "highest_power_factor_over_relaxation_time_1e10_W_per_m_K2_s": {"300 K": 2.6, "600 K": 7.0, "900 K": 13}, "doping_at_that_power_factor_per_cm3": {"300 K": 1e+19, "600 K": 4e+19, "900 K": 7e+19}, "seebeck_coefficient_at_that_power_factor_microvolt_per_K": {"300 K": 135, "600 K": 136, "900 K": 138}, "gap_of_these_bands_eV": 0.88}, "ground_state": {"method": "r²SCAN+rVV10", "program": "dft", "energy_above_hull_meV_per_atom": 0, "magnetic_order": "none"}, "notes_on_the_results": {"notes": ["The bands are r²SCAN's, corrected by a fit to HSE06's own levels at 70 k-points. Near the edges the fit misses a point that is left out of it by about 6 meV, on average.", "The bands have a gap of 0.88 eV, against a gap of 0.73 eV in r²SCAN with spin–orbit coupling.", "Within 0.3 eV of their top, the valence bands have maxima at the zone-boundary point k = (0, 0, 1.5) (one valley). Here k is in the reciprocal axes of the conventional cell. Valleys with a barrier of under 15 meV between them count as one.", "The undoped crystal's own electrons and holes change the coefficient by 10 μV/K or more up to 10¹⁸ per cm³ at 900 K, and the second set's often at heavier doping and lower temperature too. Those values hang on the gap, and on giving electrons and holes the same relaxation time.", "The undoped values hang on the gap, and the coefficient above all on the assumption that electrons and holes have the same relaxation time. At 600 K they hold only for a perfect crystal, since a real one's defects can outnumber so few carriers. At 300 K the gap is too wide for the sums to give them.", "A null Seebeck coefficient at one doping is where the Fermi level would lie over 0.5 eV beyond the gap, which wasn't calculated."]}, "run_times": {"this_property": ["r²SCAN single point, 2 runs (4 atoms): 5 s (100 k-points) and 5 s (400 k-points) on 4 vCPUs (AMD EPYC).", "r²SCAN single point with band energies, 2 runs (4 atoms, 256 k-points): 7 s (bands at 46 k-points) and 8 s (bands at 150 k-points) on 4 vCPUs (AMD EPYC).", "r²SCAN+SOC single point with band energies, 6 runs (4 atoms, 242 k-points): from 8 s (bands at 12 k-points) to 18 s (bands at 8 k-points) on 4 vCPUs, summing to 73 s.", "r²SCAN+SOC single point with band energies, 2 runs (4 atoms, 242 k-points): 4 s (bands at 64 k-points) and 12 s (bands at 172 k-points) on 16 vCPUs (AMD EPYC).", "Gaussian-process model of a hybrid's correction to the bands, 4 runs: 1 to 2 s each on 4 vCPUs (Intel Xeon), summing to 6 s.", "HSE06+SOC single point with band energies, 3 runs (4 atoms, 81 k-points, light settings): from 53 s to 62 s (both of those: bands at 18 k-points) on 16 vCPUs (AMD EPYC), summing to 2.9 min.", "BoltzTraP2, band interpolation and Boltzmann transport (4 atoms, 4 bands, 239 irreducible k-points): 11 s on 4 vCPUs (Intel Xeon).", "BoltzTraP2, band interpolation and search for valleys (4 atoms, 4 bands, 239 irreducible k-points): 11 s on 4 vCPUs (Intel Xeon).", "Together these used 59 vCPU-minutes."]}}